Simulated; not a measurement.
{"step": "CHNH* → CH* + NH*", "face": "δ-Ni₂Si(100)", "about": "Part of a network of reactions for the thermal atomic layer deposition of Ni2Si on itself. The slab was cut from the crystal at rev-vdW-DF2's lattice (a = 5.016, b = 3.715, c = 7.040 Å), and is 6.9 Å thick, with its lowest 44% of atoms held and Ni outermost. In rev-vdW-DF2 it had the lowest surface energy, by only 1 to 3%, of 57 endings of 9 low-index faces that aren't polar, each in its smallest cell, at chemical potentials midway between those of the film's equilibria with its two neighbouring solids. In rev-vdW-DF2's tests of this slab with Cl, CO and an adatom, a finer k-mesh than the energies' moved an energy of adsorption by up to 0.007 eV (0.5%), a wider cell (where the site was the same) by 0.009 eV (0.7%), and more held layers by 0.07 eV (5.0%), where the percentages are of those energies' mean size. The film is taken to be this form of the crystal, though it may grow in another, or be amorphous.", "method": "Plane-wave PAW DFT in our DFT code. rev-vdW-DF2 made the structures and vibrations, from starts that learned potentials proposed, and r²SCAN+rVV10, optB88-vdW and RPBE are single points on those structures. optB88-vdW is close kin to rev-vdW-DF2, so their agreement shows little, and RPBE has no dispersion, so it binds large fragments too weakly. A star marks what is adsorbed. Each fragment is alone in its cell on a clean face, where a film that grows is crowded and rough. Energies are electronic, with no zero-point energy unless they say so. The slab is Ni48Si24, with its lowest 32 atoms held, in a cell of 1.05 nm² by 22.5 Å, with a dipole correction. Its k-mesh is 2×2 shifted for structures and 3×3 for energies, which are extrapolated from a Gaussian smearing of 0.2 eV. Each energy had a search for lower electronic states. rev-vdW-DF2's also tested for a magnet, and the other methods have spin only where it found one. Wavenumbers are with the slab held still, so by the reduced mass the stretch of a bond to one of its atoms is too low, by up to about half where that atom is much the lighter. Reactants and products are each at their lowest found, and apart, from runs that aren't among those timed here. Atoms count as bonded within 1.22 times the sum of their covalent radii plus 0.1 Å, and hollows of different stacking aren't told apart.", "search": "The learned potential PET-MAD began 18 scans and 40 guesses with the bonds half made, and refined the lowest, which it also tried at 24 other places. Another learned potential climbed from 32 copies of the lowest tops. DFT tried 4 of the lowest paths, and a lower one may exist. Moves between sites and conformers are taken to be faster than the step. One calculator jumped between all these structures, which is the likely cause of any warning on its trajectory's energy.", "known_errors": ["Against 15 barriers of small molecules on Ru, Rh, Ir and NiAl, derived from measurements (three are those of functionals that match molecular beams, one of them RPBE), the mean absolute error was 0.41 eV (46% of the mean size) in rev-vdW-DF2, 0.50 (55%) in r²SCAN+rVV10, 0.35 (39%) in optB88-vdW and 0.16 (18%) in RPBE. On average rev-vdW-DF2 put the 7 from the gas 0.56 eV (77%) too low, the 5 splittings on the surface 0.29 eV (31%) too low and the 3 recombinations 0.28 eV (22%) too high. In rev-vdW-DF2, 29 differences between them of over 0.2 eV (0.87 on average) were 58% off, and 86% had the right sign. So rev-vdW-DF2 missed our pass mark (0.2 eV and 25%, with differences under 50% off and 85% right in sign). RPBE met it. Trends between faces are barely tested. No measured case had a halogen, a precursor or a large ligand, or was on Mo or a silicide.", "A random 162 steps were searched again on PET-MAD alone, about three times as hard and from another seed. In rev-vdW-DF2 its top was over 0.1 eV lower (about 14% of a typical barrier) in 24, and that much higher in 11. Only 10 of the lower ones were converged saddles that lead to the products, and those were at most 0.5 eV lower.", "As a test of the program alone, VASP made r²SCAN+rVV10 single points on the same structures for 1099 steps of smaller fragments without spin. Its barriers differed from our DFT code's by a mean 0.004 eV (0.6% of their mean size), and by at most 0.03."], "outcome": "The top is a saddle that was converged on DFT's forces, with a negative curvature along its mode. DFT relaxations from its two sides gave the structures before and after it. Those could stop at 0.05 eV/Å, so either may be a shelf and no true minimum.", "top_above_the_reactants_eV": {"rev-vdW-DF2": 1.45, "r²SCAN+rVV10": 1.39, "optB88-vdW": 1.49, "RPBE": 1.61, "range": "0.22 eV, 15% of their mean size (0.10 eV without RPBE)"}, "reaction_energy_eV": {"rev-vdW-DF2": 0.44, "r²SCAN+rVV10": 0.35, "optB88-vdW": 0.42, "RPBE": 0.63, "range": "0.28 eV, 61% of their mean size (0.09 eV without RPBE)", "signs": "agree"}, "rates": {"about": "By transition-state theory, at kT/h over the highest in free energy of the top and the two sides, with no tunnelling, diffusion or count of equivalent paths. Where two fragments meet, a constant is per site, and is to be multiplied by both coverages. The adsorbate's atoms vibrate harmonically on a rigid slab, with imaginary modes and those under 50 cm⁻¹ raised to that, which understates the entropy of what is loosely bound.", "°C": [200, 300, 400], "forward": {"rev-vdW-DF2_zero_point_change_to_the_top_eV": -0.12, "rev-vdW-DF2_prefactor_over_the_top_at_300_°C_per_s": "5.9e+12", "log10_rate_constant_per_s": {"rev-vdW-DF2": [-1.5, 1.1, 2.9], "r²SCAN+rVV10": [-0.8, 1.6, 3.4], "optB88-vdW": [-1.9, 0.7, 2.6], "RPBE": [-3.2, -0.4, 1.7], "range": [2.4, 2.0, 1.7], "range_without_RPBE": [1.1, 0.9, 0.8]}}, "backward": {"rev-vdW-DF2_zero_point_change_to_the_top_eV": -0.07, "rev-vdW-DF2_prefactor_over_the_top_at_300_°C_per_s": "1.8e+13", "log10_rate_constant_per_s": {"rev-vdW-DF2": [3.1, 4.9, 6.2], "r²SCAN+rVV10": [2.9, 4.8, 6.1], "optB88-vdW": [2.5, 4.5, 5.8], "RPBE": [3.4, 5.2, 6.5], "range": [0.9, 0.7, 0.7], "range_without_RPBE": [0.6, 0.4, 0.4]}}}, "in_rev-vdW-DF2": {"apart": {"CHNH*": "C to 1 Ni; N to 1 Ni", "CH*": "C to 3 Ni and 1 Si", "NH*": "N to 2 Ni and 1 Si"}, "along_the_path": {"before": {"eV_against_the_top_on_the_structures_mesh": -1.06, "parting_C1–N3_Å": 1.39, "bonded": "C to 2 Ni; N to 1 Ni and 1 Si"}, "top": {"eV_against_the_top_on_the_structures_mesh": 0.0, "parting_C1–N3_Å": 2.07, "bonded": "C to 2 Ni and 1 Si; N to 1 Ni and 1 Si"}, "after": {"eV_against_the_top_on_the_structures_mesh": -0.56, "parting_C1–N3_Å": 3.08, "bonded": "C to 3 Ni and 1 Si; N to 2 Ni and 1 Si"}}, "at_the_top": {"bonds_to_the_slab_Å": {"C1–Ni(s)": [1.92, 1.93], "C1–Si(s)": [2.0], "N3–Si(s)": [1.74], "N3–Ni(s)": [1.91]}, "own_bonds_Å": {"C1–H2": 1.1, "N3–H4": 1.02}, "bader_charge_e": -1.67, "bader_charges_e": {"C1": -0.76, "H2": 0.09, "N3": -1.39, "H4": 0.38}, "work_function_eV": {"clean": 4.95, "with_it": 4.59}, "d_band_centre_of_the_bonded_atoms_when_clean_eV": -1.33, "largest_move_of_a_slab_atom_Å": 0.18, "wavenumbers_cm-1": "356i 225 356 378 465 511 595 629 827 885 2985 3396", "structure_Å": "C1 0.00 0.00 0.82; H2 0.00 0.10 1.91; N3 -0.13 -2.06 0.92; H4 0.01 -2.43 1.87; Si(s) 0.86 0.97 -0.70; Ni(s) 1.34 -1.18 0.08; Ni(s) -1.37 1.11 0.06; Si(s) -0.39 -2.92 -0.57"}}, "run_times": ["a search for a fragment's poses with the learned potential PET-MAD (76 atoms): 144 s on 16 vCPUs (AMD EPYC).", "a search for a step's saddles with the learned potential PET-MAD (76 atoms): 883 s on 16 vCPUs (AMD EPYC).", "rev-vdW-DF2 search for a saddle and its ends in our DFT code, with the learned potential PET-MAD choosing the steps, 2 runs (76 atoms): 390 to 1,260 s each on 16 vCPUs (AMD EPYC).", "rev-vdW-DF2 relaxation of a slab in our DFT code (72 atoms): 23 s on 16 vCPUs (AMD EPYC).", "rev-vdW-DF2 single point on a slab in our DFT code, with a search for lower electronic states, 3 runs (72 to 76 atoms): 21 to 211 s each on 16 vCPUs (AMD EPYC).", "r²SCAN+rVV10 single point on a slab in our DFT code, with a search for lower electronic states, 2 runs (72 to 76 atoms): 89 to 120 s each on 16 vCPUs (AMD EPYC).", "optB88-vdW single point on a slab in our DFT code, with a search for lower electronic states, 2 runs (72 to 76 atoms): 32 to 64 s each on 16 vCPUs (AMD EPYC, Intel Xeon).", "RPBE single point on a slab in our DFT code, with a search for lower electronic states, 2 runs (72 to 76 atoms): 26 to 32 s each on 16 vCPUs (AMD EPYC).", "searches for saddles and their ends with a learned potential, and not DFT (76 atoms): 5 s on one shared H100.", "rev-vdW-DF2 force constants of an adsorbate by finite differences in our DFT code (76 atoms): 315 s on 16 vCPUs (AMD EPYC)."]}